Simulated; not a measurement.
{"formula": "In3AlO6", "space_group": "R-3", "property": "point defect", "of": {"defect": "interstitial H"}, "method": {"name": "DD-RSH-CAM supercell at one k-point, with the atoms held where r²SCAN left them after a search in PBEsol, and corrected for its size", "program": "VASP 6.6.1, with our DFT code for the band gap and the permittivities, and pydefect 0.10.1 for the correction", "known_error": "Hydrogen's levels were 0.13 eV from measured ones on average in eight semiconductors, though in wide gaps it came out deep where a shallow state is also seen."}, "notes": ["Charges from +1 to −1 were calculated, in a supercell of 80 atoms whose images lie 10.5 Å apart. There, at one mean-value k-point, away from Γ, VASP relaxed twelve defect structures with PBEsol, and then, with r²SCAN, the best at each charge that the defect held. A relaxation stops, often at its first step in the second functional, once it is predicted to gain under 4 meV more in the first or 8 meV in the second, and that gain is counted. One that runs out of steps may have up to 50 meV left. The size correction (after Kumagai and Oba) uses a static permittivity of 10.0 to 11.1 by axis.", "VASP then ran DD-RSH-CAM on four of the defect's structures and on the perfect cell, with the atoms held. Those are the states that were stable in r²SCAN or might become so, and the hybrid hasn't tested any other charge. The valence-band top is the perfect cell's highest level, moved by r²SCAN's step from its k-point to the true top, and the gap of 4.5 eV is DD-RSH-CAM's by our DFT code. DD-RSH-CAM's share of exact exchange falls from 100% at short range to 25% at long range, which is the inverse of the crystal's electronic permittivity, and is half way between at 0.3 Å.", "Only its likeliest places were calculated, so a lower one may have been missed. Only the nearest neighbours are listed, so longer bonds may be left out.", "The remaining notes are on the crystal's structure and ground state.", "The gap of an oxide of Zn, Cd, In or tetravalent Sn in r²SCAN is often half the real one."], "caution": "Some of these results are doubtful; see the notes after them.", "structure": {"cell": {"a": 8.851, "c": 10.459}, "sites": [["In", "18f", 0.0422, 0.267, 0.2066], ["Al", "3a", 0, 0, 0], ["Al", "3b", 0, 0, 0.5], ["O", "18f", 0.0246, 0.1979, 0.4031], ["O", "18f", 0.0265, 0.1829, 0.8877]], "relaxed_in": "r²SCAN", "starting_structure": "a calculated one from the Alexandria database"}, "values": {"host_band_gap_eV": 4.55, "stable_charges": [1, 0], "transition_levels": [{"charges": "+1/0", "above_valence_band_eV": 4.52, "below_conduction_band_eV": 0.03, "kind": "shallow donor"}]}, "ground_state": {"method": "r²SCAN", "program": "our DFT code", "energy_above_hull_meV_per_atom": 25, "magnetic_order": "none"}, "notes_on_the_results": {"notes": ["As the Fermi level rises through the gap, the defect's charge goes from +1 to 0. (+1/0) is shallow: no deeper state of its electron was found, and a hydrogen-like model with a calculated band mass of 0.25 free-electron masses binds it by roughly 0.03 eV. No negative state was found to be stable in the gap (though the crossing (+1/−1) lies only 0.48 eV inside the conduction band).", "Counting from the valence-band top, the study from r²SCAN's energies, in HSE06's gap of 3.3 eV, has (+1/0) shallow, about 0.03 eV from the conduction-band bottom by a hydrogen-like model.", "At a charge of +1, it has 1 O at 0.98 Å.", "These further numbers aren't settled. Another state at a charge of 0 isn't counted, since some of the charge is in a band. If it is counted, then by DD-RSH-CAM's own states, at +1, 0 and −1, (+1/0) lies 0.22 eV inside the conduction band. The energy of so spread an electron depends on the cell. At its one k-point, the perfect crystal's lowest empty level lies 0.84 eV above the conduction-band bottom, and the electron gains up to 0.45 eV by exchange with itself.", "A shallow level's depth isn't the hybrid's own, since the model takes its mass and permittivity from the study in r²SCAN. In our tests on nine oxides of Zn, Cd or main-group metals, DD-RSH-CAM's gap was always wider than the measured one, by 0.7 eV on average. So this gap may be too wide, and levels may lie nearer one edge or both than is given."]}, "run_times": {"this_property": ["Our DFT code, r²SCAN DFPT permittivity and Born charges with their ground state (20 atoms, 81 k-points, further k-points of its own for the field's response): 4 s on one H100 GPU.", "Our DFT code, RPA@r²SCAN dielectric matrix at one q-point with its ground state (20 atoms, 4 k-points, 987 empty bands, 150 eV screening cutoff): 19 s on 16 vCPUs (AMD EPYC).", "Our DFT code, DD-RSH-CAM single point (20 atoms, 54 k-points): 61 s on 16 vCPUs (AMD EPYC).", "Our DFT code, DD-RSH-CAM's screened stand-in single point with band energies (20 atoms, 54 k-points, bands at 2 k-points): 83 s on 16 vCPUs (Intel Xeon).", "Our DFT code, r²SCAN single point (20 atoms, 54 k-points): 8 s on 4 vCPUs (AMD EPYC).", "Our DFT code, HSE06 single point with band energies (20 atoms, 54 k-points, bands at 2 k-points): 81 s on 16 vCPUs (AMD EPYC).", "Our DFT code, r²SCAN single point with band energies (20 atoms, 81 k-points, bands at 4 k-points): 9 s on 4 vCPUs (AMD EPYC).", "Our DFT code, r²SCAN DFPT Γ-point phonons, permittivity and Born charges with their ground state (20 atoms, 81 k-points, further k-points of its own for the field's response): 68 s on 16 vCPUs (AMD EPYC).", "pydefect, finite-size charge corrections, 14 runs: 2 to 3 s each on 4 vCPUs, summing to 30 s.", "Its runs, timed or not, include those on the perfect crystal, and the semilocal search for the defect's structures."]}}